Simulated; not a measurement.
{"material": "amorphous SiO₂/largely crystalline HfO₂ with an oxide layer of 50% B and 50% Lu", "family": "dipole layers between amorphous silica and largely crystalline hafnia", "design": {"dopant": "B", "codopant": "Lu", "share": 50}, "added_cations_1e14_per_cm2": {"B": 3.63, "Lu": 3.63}, "method": "Learned potentials made this structure. NEP89 quenched the two films, and PET-MAD relaxed them, and then, with every mass set to 25 u, melted the middle of the stack at 5000 K, held it at 3200 K for 4.5 ps, cooled it to 1400 K in 9 ps and then to 100 K, and relaxed it. r²SCAN at 500 eV (PAW, Γ point, dipole correction) then relaxed it for up to 12 steps, towards 0.12 eV/Å. Atoms tagged 0 stayed where the potentials put them, and those tagged 2 moved as one body. The undoped stacks' and crystalline oxides' values were calculated beforehand in the DFT code, with the same PAW files. A threshold shift is the vacuum step of a blank, which is the same stack with a layer of HfO₂, less this stack's.", "check_against_measurements": "This method missed its check: for six elements, differences between mean shifts were 0.32 V off, where 0.25 was allowed and predicting no change gives 0.44. That supports a large change's direction, and not its size. The other quantities are unchecked. No measured shift was compared for B. No measured shift was compared for Lu.", "limits": "There is no silicon channel, gate metal or fixed charge, and the layer was put at the interface by hand. The potentials have no explicit long-range electrostatics. PET-MAD's energies favour large dipoles more than r²SCAN's do, so it probably exaggerates differences between layers. The slab's free faces can set its gap. The melt's height is fixed by an assumed volume for each oxide, which the added thickness mostly repeats.", "note": "This is one small glass. Its step scatters from glass to glass by 0.6 to 1.2 V, depending on the layer, so only the mean of many is a prediction. A state's shares are as the DFT code divides it among the atoms, and another division would give other shares.", "zero_of_the_shifts": "The blank only adds HfO₂ to HfO₂, which should shift nothing, yet its vacuum step lies 0.26 ± 0.05 V from that of the stack with no layer, for an unknown cause. So the zero of these shifts is unsure by about that much, and those from the blank were mostly more negative than the measured ones. This layer's mean shift is negative from the blank and positive from the stack with no layer, so the calculation doesn't show which way it moves a threshold.", "threshold_shift_of_all_cells_V": {"mean": -0.141, "standard_error": 0.079, "cells": 125, "mean_from_the_stack_with_no_layer": 0.133}, "r2SCAN": {"vacuum_step_hafnia_less_silica_eV": -1.135, "slab_gap_eV": 4.038, "highest_filled_state_shares": {"Si": 0.0, "O": 0.96, "Hf": 0.04, "Lu": 0.0, "B": 0.0}, "lowest_empty_state_shares": {"Si": 0.0, "O": 0.45, "Hf": 0.49, "Lu": 0.04, "B": 0.02}, "threshold_shift_V": -0.466, "largest_force_left_eV_per_angstrom": 0.103, "dopants": {"B": {"effective_coordination_number": 2.91, "oxygen_bond_angstrom": 1.373, "share_of_its_oxygens_on_Si": 0.25, "share_of_its_oxygens_on_Hf": 0.75}, "Lu": {"effective_coordination_number": 4.89, "oxygen_bond_angstrom": 2.196, "share_of_its_oxygens_on_Si": 0.4, "share_of_its_oxygens_on_Hf": 0.67}}, "Si_O_Si_bridges": 42, "oxygens_on_one_Si": 12, "O_O_bonds": 0}, "structure_from_the_learned_potentials": {"cell_angstrom": [10.5, 10.5, 29.0], "elements": "Si Si Si Si O Si O O O O O O O O Si O Si O O O O Si Si O Si O Si Si O Si O Si O O Si O O Si Si O Si O O O Si O Si O O O O O O O O Si O O O Si O O O O O O Si O O O Si O O O O Hf Hf Hf O O Hf O Hf O Hf O O Hf O O Hf Hf O O Hf Hf O O Hf Hf O O O O Hf O O Hf O Hf O O Hf O O O O O O O Hf O O O O Hf Hf O O O O O Hf Hf O O O O O O O O Hf Hf Lu B O Lu Lu B Lu O B O O O O O O O O O B O", "tags": "10110101010010101001100110010000001010010001110011011111001011010101111012222222211112211112212111111122111221212121221211121121221112221212222211111111111111111111", "positions_angstrom": [[7.097, 10.396, 10.502], [0.029, 0.477, 6.294], [4.462, 4.551, 14.613], [0.474, 9.558, 11.468], [0.359, 4.674, 5.654], [7.178, 2.85, 11.046], [9.82, 3.483, 7.676], [7.317, 1.259, 11.46], [0.684, 6.24, 7.864], [4.329, 9.197, 13.219], [0.181, 1.954, 5.642], [3.672, 9.9, 7.946], [8.5, 10.231, 9.757], [10.15, 7.222, 5.665], [4.629, 3.805, 9.594], [7.643, 7.976, 5.743], [0.03, 5.556, 9.15], [6.54, 6.491, 7.541], [8.519, 3.264, 5.374], [5.953, 0.023, 9.331], [10.17, 8.314, 12.099], [5.299, 6.483, 8.553], [2.772, 0.63, 7.344], [6.064, 4.619, 14.78], [3.854, 1.577, 14.006], [7.267, 3.893, 7.596], [9.726, 9.904, 8.814], [2.408, 6.478, 13.853], [4.418, 3.445, 8.045], [9.18, 8.419, 6.17], [9.658, 9.838, 5.494], [4.358, 3.107, 6.474], [4.987, 6.878, 5.463], [2.139, 1.494, 8.572], [1.785, 2.77, 9.659], [1.559, 10.446, 6.502], [6.817, 9.155, 11.432], [0.732, 6.16, 6.234], [6.57, 6.749, 5.953], [5.166, 7.986, 9.152], [3.713, 6.039, 6.125], [9.44, 8.628, 7.789], [3.912, 6.239, 7.729], [5.718, 2.921, 10.365], [4.659, 9.526, 9.212], [7.791, 10.044, 14.187], [8.556, 4.02, 8.551], [9.779, 0.637, 7.738], [3.784, 3.196, 14.104], [7.17, 6.802, 14.172], [2.232, 6.563, 5.732], [0.994, 1.965, 10.835], [5.236, 5.332, 9.699], [9.504, 5.853, 12.796], [8.311, 3.171, 9.905], [0.087, 6.732, 12.006], [7.074, 5.351, 5.303], [8.817, 5.601, 8.874], [7.298, 3.793, 12.339], [9.993, 3.36, 6.065], [0.857, 4.128, 9.429], [1.907, 9.609, 12.152], [3.708, 4.437, 5.777], [0.465, 9.619, 9.834], [3.584, 1.677, 6.386], [9.823, 2.589, 12.548], [7.146, 3.866, 5.971], [3.173, 3.426, 10.211], [3.847, 9.741, 10.576], [3.608, 1.1, 12.478], [3.474, 10.001, 12.109], [5.812, 2.971, 5.741], [10.091, 1.023, 17.698], [0.716, 6.679, 23.644], [7.719, 6.678, 23.637], [4.219, 0.06, 22.167], [5.968, 2.724, 23.267], [7.718, 0.062, 22.168], [5.968, 4.195, 21.875], [9.471, 6.723, 21.682], [9.468, 2.724, 23.274], [5.227, 2.289, 18.604], [5.951, 0.237, 19.089], [0.655, 5.659, 20.028], [2.388, 9.901, 19.266], [5.97, 6.722, 21.682], [9.469, 4.195, 21.883], [9.012, 1.124, 13.785], [5.733, 8.829, 15.546], [0.557, 10.257, 19.942], [6.588, 0.199, 15.756], [7.719, 5.309, 22.164], [7.714, 3.872, 23.695], [7.931, 3.262, 18.052], [0.719, 5.311, 22.17], [7.973, 5.019, 13.766], [10.472, 7.253, 15.943], [2.129, 10.13, 17.3], [9.068, 2.57, 16.705], [1.46, 1.39, 16.506], [7.814, 1.894, 15.259], [5.261, 1.062, 14.564], [2.465, 1.475, 21.685], [2.467, 9.448, 21.883], [9.24, 10.123, 18.856], [9.998, 8.29, 18.152], [10.404, 1.216, 15.104], [0.716, 0.062, 22.17], [5.97, 1.472, 21.684], [6.174, 7.212, 19.597], [2.465, 6.726, 21.686], [6.309, 6.044, 17.954], [4.218, 5.31, 22.166], [3.122, 2.2, 17.396], [4.22, 6.676, 23.64], [7.983, 8.081, 19.657], [9.468, 9.446, 21.878], [4.219, 3.869, 23.693], [4.096, 0.134, 20.002], [5.969, 9.444, 21.878], [0.356, 5.183, 16.096], [7.736, 0.239, 20.042], [7.705, 5.464, 20.049], [0.718, 1.429, 23.645], [9.119, 4.362, 15.35], [9.316, 6.597, 19.62], [2.468, 2.724, 23.27], [9.656, 6.021, 17.701], [7.717, 9.12, 23.695], [0.715, 9.122, 23.695], [4.065, 4.928, 16.194], [3.852, 7.202, 16.652], [2.511, 6.16, 19.512], [2.467, 7.974, 23.271], [4.219, 9.119, 23.694], [0.719, 3.872, 23.697], [0.536, 3.276, 16.801], [7.719, 1.429, 23.644], [4.403, 5.573, 19.929], [4.218, 1.427, 23.639], [2.468, 4.196, 21.881], [9.468, 1.475, 21.688], [5.969, 7.972, 23.267], [9.467, 7.973, 23.268], [6.427, 8.613, 13.335], [0.03, 1.775, 11.754], [2.59, 8.01, 19.197], [3.498, 9.219, 15.571], [5.878, 6.654, 15.987], [3.306, 5.971, 16.745], [6.325, 4.107, 18.983], [1.691, 5.292, 14.72], [10.029, 7.313, 17.18], [0.178, 6.48, 10.422], [2.357, 7.89, 14.556], [5.513, 8.82, 18.797], [10.18, 0.4, 12.053], [2.704, 0.854, 14.946], [3.974, 5.876, 13.76], [1.632, 6.496, 12.447], [4.894, 0.537, 17.171], [2.184, 5.664, 17.504], [4.35, 1.75, 17.664], [7.548, 0.027, 17.551]]}, "structure_after_r2SCAN": {"cell_angstrom": [10.5, 10.5, 29.0], "elements": "Si Si Si Si O Si O O O O O O O O Si O Si O O O O Si Si O Si O Si Si O Si O Si O O Si O O Si Si O Si O O O Si O Si O O O O O O O O Si O O O Si O O O O O O Si O O O Si O O O O Hf Hf Hf O O Hf O Hf O Hf O O Hf O O Hf Hf O O Hf Hf O O Hf Hf O O O O Hf O O Hf O Hf O O Hf O O O O O O O Hf O O O O Hf Hf O O O O O Hf Hf O O O O O O O O Hf Hf Lu B O Lu Lu B Lu O B O O O O O O O O O B O", "tags": "10110101010010101001100110010000001010010001110011011111001011010101111012222222211112211112212111111122111221212121221211121121221112221212222211111111111111111111", "positions_angstrom": [[7.092, 10.389, 10.488], [0.029, 0.477, 6.294], [4.441, 4.505, 14.628], [0.466, 9.53, 11.463], [0.359, 4.674, 5.654], [7.172, 2.838, 11.035], [9.82, 3.483, 7.676], [7.308, 1.247, 11.441], [0.684, 6.24, 7.864], [4.306, 9.157, 13.209], [0.181, 1.954, 5.642], [3.672, 9.9, 7.946], [8.5, 10.234, 9.752], [10.15, 7.222, 5.665], [4.622, 3.803, 9.595], [7.643, 7.976, 5.743], [0.033, 5.548, 9.146], [6.54, 6.491, 7.541], [8.519, 3.264, 5.374], [5.954, 0.019, 9.312], [10.158, 8.288, 12.093], [5.299, 6.483, 8.553], [2.772, 0.63, 7.344], [6.045, 4.568, 14.79], [3.828, 1.531, 14.016], [7.267, 3.893, 7.596], [9.726, 9.904, 8.814], [2.381, 6.435, 13.87], [4.418, 3.445, 8.045], [9.18, 8.419, 6.17], [9.658, 9.838, 5.494], [4.358, 3.107, 6.474], [4.987, 6.878, 5.463], [2.139, 1.494, 8.572], [1.779, 2.764, 9.664], [1.559, 10.446, 6.502], [6.808, 9.146, 11.414], [0.732, 6.16, 6.234], [6.57, 6.749, 5.953], [5.163, 7.986, 9.145], [3.713, 6.039, 6.125], [9.44, 8.628, 7.789], [3.912, 6.239, 7.729], [5.71, 2.918, 10.363], [4.66, 9.523, 9.204], [7.78, 10.006, 14.184], [8.556, 4.02, 8.551], [9.779, 0.637, 7.738], [3.755, 3.151, 14.128], [7.148, 6.759, 14.149], [2.232, 6.563, 5.732], [0.977, 1.96, 10.831], [5.232, 5.331, 9.699], [9.484, 5.821, 12.777], [8.307, 3.171, 9.904], [0.074, 6.705, 12.002], [7.074, 5.351, 5.303], [8.817, 5.601, 8.874], [7.294, 3.766, 12.338], [9.993, 3.36, 6.065], [0.86, 4.122, 9.419], [1.904, 9.563, 12.131], [3.708, 4.437, 5.777], [0.461, 9.606, 9.831], [3.584, 1.677, 6.386], [9.797, 2.557, 12.542], [7.146, 3.866, 5.971], [3.169, 3.418, 10.217], [3.855, 9.738, 10.57], [3.58, 1.066, 12.485], [3.464, 9.972, 12.101], [5.812, 2.971, 5.741], [10.048, 0.976, 17.671], [0.678, 6.719, 23.646], [7.681, 6.719, 23.639], [4.181, 0.1, 22.168], [5.93, 2.765, 23.269], [7.68, 0.102, 22.17], [5.93, 4.235, 21.876], [9.432, 6.764, 21.683], [9.429, 2.764, 23.276], [5.2, 2.279, 18.592], [5.915, 0.225, 19.091], [0.62, 5.668, 20.045], [2.344, 9.903, 19.296], [5.931, 6.763, 21.683], [9.431, 4.236, 21.885], [8.994, 1.089, 13.782], [5.719, 8.792, 15.533], [0.509, 10.276, 19.945], [6.571, 0.163, 15.754], [7.681, 5.35, 22.166], [7.676, 3.912, 23.696], [7.892, 3.249, 18.031], [0.68, 5.352, 22.172], [7.969, 4.988, 13.759], [10.408, 7.215, 15.924], [2.111, 10.107, 17.327], [9.041, 2.54, 16.701], [1.423, 1.347, 16.51], [7.796, 1.849, 15.262], [5.246, 1.016, 14.551], [2.427, 1.516, 21.686], [2.429, 9.488, 21.885], [9.192, 10.093, 18.861], [9.953, 8.267, 18.134], [10.393, 1.202, 15.078], [0.678, 0.102, 22.172], [5.932, 1.512, 21.686], [6.131, 7.205, 19.592], [2.426, 6.767, 21.688], [6.286, 6.038, 17.943], [4.18, 5.351, 22.167], [3.093, 2.176, 17.386], [4.182, 6.717, 23.642], [7.944, 8.087, 19.643], [9.429, 9.487, 21.88], [4.181, 3.91, 23.694], [4.062, 0.143, 20.004], [5.931, 9.485, 21.879], [0.337, 5.139, 16.118], [7.698, 0.248, 20.041], [7.674, 5.475, 20.049], [0.68, 1.47, 23.647], [9.103, 4.331, 15.347], [9.288, 6.604, 19.621], [2.43, 2.764, 23.272], [9.658, 5.983, 17.719], [7.679, 9.161, 23.696], [0.677, 9.162, 23.697], [4.04, 4.903, 16.203], [3.84, 7.176, 16.676], [2.468, 6.158, 19.524], [2.429, 8.015, 23.273], [4.181, 9.159, 23.696], [0.68, 3.912, 23.699], [0.517, 3.232, 16.81], [7.68, 1.47, 23.646], [4.38, 5.605, 19.93], [4.179, 1.468, 23.641], [2.43, 4.237, 21.883], [9.429, 1.516, 21.689], [5.93, 8.013, 23.269], [9.429, 8.014, 23.269], [6.412, 8.584, 13.32], [0.018, 1.752, 11.753], [2.514, 8.008, 19.22], [3.486, 9.185, 15.587], [5.86, 6.608, 15.97], [3.287, 5.947, 16.761], [6.297, 4.102, 18.978], [1.657, 5.253, 14.733], [9.996, 7.278, 17.173], [0.183, 6.464, 10.421], [2.341, 7.844, 14.58], [5.462, 8.809, 18.815], [10.183, 0.37, 12.047], [2.685, 0.805, 14.953], [3.946, 5.827, 13.775], [1.611, 6.461, 12.46], [4.88, 0.521, 17.163], [2.162, 5.65, 17.514], [4.323, 1.731, 17.654], [7.513, -0.016, 17.557]]}, "run_times": ["melt and quench of 2 cells with the learned potential PET-MAD, 64 runs (164 atoms): 3,859 to 5,714 s each on 4 vCPUs (AMD EPYC, Intel Xeon).", "r²SCAN relaxation, 127 runs (164 atoms): 118 to 786 s each on 16 vCPUs (AMD EPYC, Intel Xeon).", "HSE06 single point, 4 runs (164 atoms): 453 to 815 s each on 16 vCPUs (AMD EPYC, Intel Xeon)."]}